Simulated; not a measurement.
{"formula": "MnNbO4", "space_group": "C2/m", "property": "effective masses", "method": {"name": "r²SCAN+U without spin–orbit coupling or phonons, as the bare bands' conductivity masses, averaged over each edge's carriers at 300 K", "program": "The DFT code and BoltzTraP2 26.3.1"}, "notes": ["A carrier's mass is the harmonic mean over directions.", "The distance to the next band is the least at one k-point, among the states within 0.1 eV of the edge.", "The moments are held in their order, which a real crystal may have lost at 300 K. Another order, even of nearly the same energy, can halve or double a heavy mass.", "Values are capped at 50 mₑ. A heavier mass is only rough, and the interpolation's noise can make it far too light.", "These masses can depend strongly on the U, and with the same U two codes differed by a quarter in one of our tests. Real carriers in such a crystal may hop as small polarons, which are left out.", "The remaining notes are on the crystal's structure and ground state.", "In our tests on oxides, the gap in r²SCAN with a U missed measured ones by 0.5 eV on average, and was about as often too wide as too narrow.", "r²SCAN+U can choose the wrong magnetic order, or give one to a crystal that really has none."], "caution": "Some of these results are doubtful; see the notes after them.", "values": {"electron_mass_mₑ": 1.2, "electron_masses_by_direction_mₑ": {"along b": 0.46, "at 27° from [101]": 4.3, "at 5° from [10−1]": "over 50"}, "electron_density_of_states_mass_mₑ": 2.6, "effective_density_of_conduction_states_at_300_K_per_cm3": 1.1e+20, "distance_to_the_next_conduction_band_of_its_spin_eV": 0.18, "hole_mass_mₑ": 3.8, "hole_masses_by_direction_mₑ": {"at 28° from [101]": 2.2, "along b": 3.2, "at 3° from [10−1]": "over 50"}, "hole_density_of_states_mass_mₑ": 6.6, "effective_density_of_valence_states_at_300_K_per_cm3": 4.3e+20, "distance_to_the_next_valence_band_of_its_spin_eV": 0.18}, "structure": {"cell": {"a": 12.058, "b": 3.858, "c": 6.93, "beta": 106.65}, "sites": [["Mn", "4i", 0.2007, 0, 0.3075], ["Nb", "4i", 0.105, 0, 0.7319], ["O", "4i", 0.0584, 0, 0.3711], ["O", "4i", 0.1314, 0, 0.9955], ["O", "4i", 0.266, 0, 0.6647], ["O", "4i", 0.36, 0, 0.2982]], "relaxed_in": "r²SCAN+U (U = 1.7 eV on Mn)", "starting_structure": "a calculated one from the Alexandria database"}, "ground_state": {"method": "r²SCAN+U", "program": "dft", "energy_above_hull_meV_per_atom": 27, "magnetic_order": "antiferromagnetic"}, "notes_on_the_results": {"notes": ["Electrons: 0.46 mₑ along b, 4.35 at 27° from [101] and 55 at 5° from [10−1], with a harmonic mean of 1.24. Their density-of-states mass, with all bands and valleys, is 2.62 mₑ. At the edge's own wavevector, the next band of its spin lies 0.34 eV higher. Among the states within 0.1 eV of the edge, that vertical distance falls to about 0.18 eV.", "Holes: 2.18 mₑ at 28° from [101], 3.24 along b and 60 at 3° from [10−1], with a harmonic mean of 3.82. Their density-of-states mass, with all bands and valleys, is 6.65 mₑ. At the edge's own wavevector, the next band of its spin lies 0.54 eV lower. Among the states within 0.1 eV of the edge, that vertical distance falls to about 0.18 eV.", "The gap of these bands, 0.63 eV, is well under HSE06's, 2.10, but HSE06 can overstate the gaps of such compounds, so either may be the nearer.", "The magnetic cell is twice as large as the crystal's primitive cell. That folds the bands, so the next band can be the same one, brought from another wavevector.", "The remaining notes are on the crystal's structure and ground state.", "Another structure of this formula, one built by analogy in space group Cmmm, lies 7 meV per atom below the crystal."], "on_the_method": {"known_error": "We have no test on magnets or on bands as narrow as its holes', whose masses depend strongly on the functional and the U, and whose real carriers often hop as small polarons."}}, "run_times": {"this_property": ["r²SCAN+U single point with band energies, 6 runs (24 atoms, 120 k-points, spin-polarised): from 24 s (bands at 1 k-point) to 91 s (bands at 320 k-points) on 16 vCPUs (AMD EPYC), summing to 5.1 min.", "BoltzTraP2, band interpolation and Boltzmann transport (24 atoms, 8 bands, 566 irreducible k-points): 9 s on 4 vCPUs (AMD EPYC).", "Together these used 82 vCPU-minutes."]}}